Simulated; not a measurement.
{"formula": "Hg4OF6", "space_group": "P6_3mc", "property": "elastic stiffness", "method": {"name": "r²SCAN, from the stresses under strains of about 1% with the atoms relaxed, at 0 K", "program": "dft", "known_error": "In our tests of r²SCAN on semiconductors and insulators without moments, the bulk modulus was typically 6% from the measured one (167 crystals), and the shear modulus 4%, mostly too high (57)."}, "notes": ["The constants are the independent ones, in Voigt's notation, with x along a and y in the plane of a and b.", "The first three moduli are a polycrystal's, as Hill's means of Reuss's and Voigt's bounds, and they give the sound speeds and the Debye temperature. The hydrostatic bulk modulus is a single crystal's, in the limit of zero pressure. The minimum conductivity is Cahill's estimate of what vibrations alone would carry in the same solid fully disordered, at high temperature, and isn't the crystal's.", "An elastically stable crystal can still have unstable vibrations.", "The values leave out spin–orbit coupling.", "The remaining notes are on the crystal's structure and ground state.", "With spin–orbit coupling a gap in r²SCAN is usually too narrow, so it needn't be nearer the real one than the gap without."], "values": {"bulk_modulus_GPa": 97.4, "shear_modulus_GPa": 18.4, "young_modulus_GPa": 51.8, "poisson_ratio": 0.41, "elastically_stable": true, "elastic_constants_GPa": {"C11": 131, "C12": 93.9, "C13": 77.1, "C33": 123, "C44": 15.1}, "density_g_per_cm3": 9.81, "hydrostatic_bulk_modulus_GPa": 97.0, "bulk_modulus_bounds_GPa": [97.0, 97.8], "shear_modulus_bounds_GPa": [18.0, 18.8], "universal_anisotropy_index": 0.23, "bulk_over_shear_modulus": 5.3, "young_moduli_along_x_y_z_GPa": [57.0, 57.0, 70.0], "linear_compressibilities_along_x_y_z_per_TPa": [2.92, 2.92, 4.47], "longitudinal_sound_speed_km_per_s": 3.53, "transverse_sound_speed_km_per_s": 1.37, "mean_sound_speed_km_per_s": 1.55, "debye_temperature_K": 190, "minimum_lattice_thermal_conductivity_W_per_m_K": 0.59}, "structure": {"cell": {"a": 7.768, "c": 6.041}, "sites": [["Hg", "2b", "1/3", "2/3", 0], ["Hg", "6c", 0.1823, 0.8177, 0.474], ["O", "2b", "1/3", "2/3", 0.349], ["F", "6c", 0.1269, 0.8731, 0.0764], ["F", "6c", 0.4613, 0.5387, 0.7495]], "relaxed_in": "r²SCAN", "starting_structure": "a measured one from the Crystallography Open Database"}, "ground_state": {"method": "r²SCAN", "program": "dft", "energy_above_hull_meV_per_atom": 0, "magnetic_order": "none"}, "notes_on_the_results": {"notes": ["The remaining notes are on the crystal's structure and ground state.", "At its size, the gap in r²SCAN is typically 20 to 40% too narrow, by our tests, and can be under half the real one."]}, "run_times": {"this_property": ["r²SCAN relaxation in a fixed cell for the elastic constants, 5 runs (22 atoms, 189 k-points): from 17 s (1 step) to 69 s (5 steps) on 16 vCPUs (AMD EPYC), summing to 3.4 min.", "r²SCAN single point for the elastic constants (22 atoms, 189 k-points): 34 s on 4 vCPUs (AMD EPYC).", "Together these used 56 vCPU-minutes."]}}